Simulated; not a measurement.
{"formula": "Ca2ScSbO6", "space_group": "P2_1/c", "property": "point defect", "of": {"defect": "Sc on Ca's site"}, "method": {"name": "HSE06 supercell at one k-point, with the atoms held where r²SCAN left them after a search in PBEsol, and corrected for its size", "program": "VASP 6.6.1, with our DFT code for the band gap and the permittivities, and pydefect 0.10.1 for the correction", "known_error": "This sort of defect wasn't checked systematically, but donors' levels deeper than 0.1 eV were 0.3 eV from measured ones on average, and anion vacancies' 0.5 eV."}, "notes": ["Charges from +1 to −1 were calculated, in a supercell of 80 atoms whose images lie 11.0 Å apart. There, at one mean-value k-point, away from Γ, VASP relaxed eleven defect structures with PBEsol, and then, with r²SCAN, the best at each charge that the defect held. A relaxation stops, often at its first step in the second functional, once it is predicted to gain under 4 meV more in the first or 8 meV in the second, and that gain is counted. One that runs out of steps may have up to 50 meV left. The size correction (after Kumagai and Oba) uses a static permittivity of 16 to 21 by axis.", "Where Sc has a partly filled d or f shell, its levels are less sure, since its structures and spins come from semilocal functionals, and a hybrid too can misplace such a shell.", "Only the nearest neighbours are listed, so longer bonds may be left out.", "The remaining notes are on the crystal's structure and ground state.", "The gap in r²SCAN is typically 20 to 30% too narrow, by our tests."], "caution": "Some of these results are doubtful; see the notes after them.", "structure": {"cell": {"a": 5.49, "b": 5.643, "c": 9.582, "beta": 124.96}, "sites": [["Ca", "4e", 0.2624, 0.05, 0.7497], ["Sc", "2a", 0, 0, 0], ["Sb", "2d", 0.5, 0, 0.5], ["O", "4e", 0.1615, 0.0329, 0.2574], ["O", "4e", 0.2583, 0.6974, 0.049], ["O", "4e", 0.3582, 0.211, 0.0519]], "relaxed_in": "r²SCAN", "starting_structure": "a calculated one from the Materials Project"}, "values": {"host_band_gap_eV": 5.78, "stable_charges": null, "transition_levels": [{"charges": "+1/-1", "above_valence_band_eV": null, "below_conduction_band_eV": null}]}, "ground_state": {"method": "r²SCAN", "program": "our DFT code", "energy_above_hull_meV_per_atom": 0, "magnetic_order": "none"}, "notes_on_the_results": {"notes": ["VASP then ran HSE06 on four of the defect's structures and on the perfect cell, with the atoms held. Those are the states that were stable in r²SCAN or might become so, with any other spin that lay lowest in PBEsol but that neither of the two could hold, and the hybrid hasn't tested any other charge. The valence-band top is the perfect cell's highest level, moved by r²SCAN's step from its k-point to the true top, and the gap of 5.8 eV is HSE06's by our DFT code. These values leave out spin–orbit coupling, which hardly changes the ground state's gap.", "As the Fermi level rises through the gap, the defect's charge seems to go from +1 to −1. (+1/−1) isn't settled: at a charge of 0, the study in r²SCAN, with self-interaction taken out, traps its electron, and the hybrid binds it less than that study does, and by under 0.6 eV if at all, on a structure from that study. Whatever that state's energy, the charges +1 and −1 cross 4.79 eV above the valence-band top and 0.99 eV below the conduction-band bottom, so the donor level is at least that deep. The charge of −1 may not be stable at all, since the state at a charge of 0 may lie lower.", "Counting from the valence-band top, the study from r²SCAN's energies, in the same gap, has (+1/−1) at 4.76 eV.", "At a charge of +1, it has 8 O at 2.17 to 2.81 Å, where Ca had 8 O at 2.34 to 2.78 Å. At a charge of −1, it has 6 O at 1.96 to 2.43 Å, where Ca had 8 O at 2.34 to 2.78 Å (of which 2 O are now 3.07 Å away), and lies 0.3 Å off the site, and one O atom has moved 0.7 Å towards the defect's site.", "These further numbers aren't settled. A state at a charge of 0 isn't counted, since a carrier is bound less than in r²SCAN with its self-interaction taken out. If it is counted, then by HSE06's own states, at +1, 0 and −1, the metastable (+1/0) lies 0.55 eV below the conduction-band bottom.", "HSE06 often makes so wide a gap too narrow, by a few tenths of an eV or, in the widest, by over 2 eV, so levels may lie further from one edge or both than is given, and one just inside the true gap may be missed."]}, "run_times": {"this_property": ["Our DFT code, r²SCAN single point (20 atoms, 36 k-points): 13 s on 4 vCPUs (AMD EPYC).", "Our DFT code, HSE06 single point with band energies (20 atoms, 24 k-points, bands at 1 k-point): 56 s on 16 vCPUs (AMD EPYC).", "Our DFT code, r²SCAN single point with band energies (20 atoms, 72 k-points, bands at 4 k-points): 20 s on 4 vCPUs (AMD EPYC).", "Our DFT code, r²SCAN DFPT Γ-point phonons, permittivity and Born charges with their ground state (20 atoms, 36 k-points, further k-points of its own for the field's response): 42 s on 16 vCPUs (AMD EPYC).", "pydefect, finite-size charge corrections, 20 runs: 2 to 4 s each on 4 vCPUs, summing to 45 s.", "Its runs, timed or not, include those on the perfect crystal, and the semilocal search for the defect's structures."]}}